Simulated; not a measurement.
{"formula": "HgIn3F3", "space_group": "P2_1/m", "property": "relaxed structure and formation energy", "method": {"name": "r²SCAN+rVV10", "program": "dft"}, "notes": ["DFT took every step of the relaxation. No distortion of lower symmetry was looked for, except any that an order of spins or orbitals brings, so the crystal may be unstable against one.", "The values with spin–orbit coupling rest on a further run, with no atom moved. All the others leave it out.", "The hull is built from a list of measured and predicted phases of these elements, in the same method. Most of those were relaxed by a learned potential and then loosely by DFT, which in a few left the potential's cell as it was.", "The states at the Fermi level are averaged over about 0.1 eV.", "A label such as In1 counts that element's sites, in the structure's order.", "The formation energy is relative to solid Hg, fcc In and F₂ molecules.", "Our list of phases has no other structure of this formula, so none was compared."], "caution": "Some of these results are doubtful; see the notes after them.", "values": {"formation_energy_eV_per_atom": -1.544, "energy_above_hull_meV_per_atom": 87, "cohesive_energy_eV_per_atom": 3.16, "band_gap_eV": 0.0, "states_at_fermi_level_per_eV_per_atom": 0.27, "unenhanced_sommerfeld_coefficient_mJ_per_K2_per_mol_of_atoms": 0.65, "density_g_per_cm3": 6.87, "volume_Å3_per_atom": 20.79, "magnetic_order": "none", "formation_energy_with_spin_orbit_eV_per_atom": -1.544, "band_gap_with_spin_orbit_eV": 0.0, "states_at_fermi_level_with_spin_orbit_per_eV_per_atom": 0.29, "dimensions_of_bonding": 3, "is_polar": false, "nearest_neighbours_Å": {"In–F": 2.27, "Hg–In": 2.93}, "neighbours": {"Hg": "5 In at 2.93 to 3.08 Å", "In1": "4 F (2 at 2.30, 1 at 2.37 and 1 at 2.62 Å) and 3 Hg (1 at 3.02 and 2 at 3.08 Å) [InF₄, all to one side, with angles of 64, 73, 96 and 113°]", "In2": "4 F (1 at 2.27, 2 at 2.32 and 1 at 2.39 Å) and 1 Hg at 2.93 Å [InF₄, all to one side, with angles of 67, 70, 98 and 112°]", "In3": "3 F (1 at 2.43 and 2 at 2.44 Å) and 1 Hg at 2.95 Å [InF₃, with angles of 68 and 104°]", "F1 and F2": "4 In at 2.32 to 2.62 Å", "F3": "3 In (1 at 2.27 and 2 at 2.30 Å)"}, "shortest_distances_of_other_pairs_Å": {"In–In": 3.36, "Hg–Hg": 3.84}, "lowest_mixture_of_other_formulas": [{"formula": "InF3", "space_group": "Pnma", "share_of_atoms": 0.571, "formation_energy_eV_per_atom": -2.841, "structure_is_by_analogy": true}, {"formula": "Hg2In3", "space_group": "R-3m", "share_of_atoms": 0.357, "formation_energy_eV_per_atom": -0.022, "structure_is_from": "Alexandria"}, {"formula": "In", "share_of_atoms": 0.071}], "energy_above_that_mixture_meV_per_atom": 87}, "structure": {"cell": {"a": 8.663, "b": 3.839, "c": 9.909, "beta": 117.95}, "sites": [["Hg", "2e", 0.0154, 0.25, 0.2934], ["In", "2e", 0.2168, 0.25, 0.6377], ["In", "2e", 0.3611, 0.25, 0.3071], ["In", "2e", 0.7003, 0.25, 0.9929], ["F", "2e", 0.3876, 0.25, 0.9069], ["F", "2e", 0.4815, 0.25, 0.5789], ["F", "2e", 0.6173, 0.25, 0.2969]], "relaxed_in": "r²SCAN+rVV10", "before_relaxation": {"source": "a calculated one from the Alexandria database", "space_group": "P2_1/m", "cell": {"a": 9.166, "b": 4.42, "c": 9.494, "beta": 110.56}, "sites": [["Hg", "2e", 0.0268, 0.25, 0.259], ["In", "2e", 0.2163, 0.25, 0.6422], ["In", "2e", 0.4122, 0.25, 0.3151], ["In", "2e", 0.6773, 0.25, 0.9977], ["F", "2e", 0.3915, 0.25, 0.9105], ["F", "2e", 0.4593, 0.25, 0.5784], ["F", "2e", 0.6623, 0.25, 0.3039]]}}, "notes_on_the_results": {"notes": ["The crystal's relaxation moved far from the starting structure.", "Through its 4 F, In1 shares edges with 2 In, and corners with 6 In (In–F–In 107 to 114°). Through its 4 F, In2 shares edges with 4 In, and corners with 3 In (In–F–In 107 to 112°). Through its 3 F, In3 shares edges with 2 In, and corners with 5 In (In–F–In 104 to 114°). That count leaves out Hg.", "Started from a learned potential's guess instead, DFT relaxes the crystal into another form, which isn't clearly lower.", "The InF₃ in the mixture lies 9 meV per atom below a measured form, which is in space group R-3c (COD 1535574).", "No lower state came from starting with parallel spins.", "It has no gap, as the valence and conduction bands overlap, by at least 0.26 eV.", "With spin–orbit coupling it has no gap, as the valence and conduction bands overlap by at least 0.26 eV. Without it there is none, as they overlap by at least 0.26 eV. The two overlaps come from different k-points, so a change in them needn't all be the coupling's."], "on_the_method": {"known_error": "On compounds with a large volume per atom in our tests, it missed measured formation enthalpies by 0.06 eV per atom and volumes by 1.7% on average. Its competing phases and elements may have used any of our builds. Put on one zero, their energies agreed within 0.13 meV per atom in nine of ten, but about one magnetic run in fifty ended in another state."}}, "run_times": {"relaxation_and_ground_state": ["The learned potential PET-MAD, first guess at the structure, which DFT may not use (14 atoms): 13 s on 4 vCPUs (Intel Xeon).", "r²SCAN+rVV10 single point, 2 runs (14 atoms, 32 k-points, spin-polarised): 32 to 35 s each on 4 vCPUs (Intel Xeon).", "r²SCAN+rVV10 single point, 8 runs (14 atoms): from 7 s (300 k-points) to 24 s (120 k-points, spin-polarised, light settings) on 16 vCPUs, summing to 1.9 min.", "r²SCAN+rVV10 relaxation, 5 runs (14 atoms): from 10 s (140 k-points, 7 steps) to 24 s (32 k-points, 14 steps) on 16 vCPUs, summing to 81 s.", "r²SCAN+rVV10 single point with band energies, 3 runs (14 atoms, 168 k-points): from 15 s (bands at 74 k-points) to 28 s (bands at 251 k-points) on 16 vCPUs (Intel Xeon), summing to 68 s.", "r²SCAN+rVV10 single point with density of states (14 atoms, 72 k-points, 576-point k-mesh for the density of states): 18 s on 16 vCPUs (Intel Xeon).", "r²SCAN+rVV10+SOC single point with density of states (14 atoms, 72 k-points, 576-point k-mesh for the density of states): 96 s on 16 vCPUs (Intel Xeon).", "r²SCAN+rVV10+SOC single point with band energies (14 atoms, 72 k-points, bands at 16 k-points): 30 s on 16 vCPUs (Intel Xeon).", "Together these used 1.9 vCPU-hours."]}}